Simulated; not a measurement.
{"formula": "YMg4Pt5", "space_group": "P4/mmm", "property": "electric field gradients and quadrupole couplings", "method": {"name": "r²SCAN", "program": "dft", "known_error": "These runs use's own PAW data, which differ from the ground state's."}, "notes": ["The gradients are for atoms at rest. Vzz is the tensor's principal value of largest size. A coupling is the size of eQVzz/h, for the isotope's tabulated quadrupole moment Q (Stone, IAEA, INDC(NDS)-0833, 2021). A site's number counts its element's sites in the structure's order.", "Spin–orbit coupling is left out, which can move the gradients at and beside Pt. In our tests it moved some heavy elements' by next to nothing, and Bi's in Bi₂Se₃ by over half."], "caution": "Some of these results are doubtful; see the notes after them.", "values": {"sites": {"Y": {"Vzz_1e21_V_per_m2": 1.35, "asymmetry": 0.0}, "Mg1": {"Vzz_1e21_V_per_m2": 0.51, "asymmetry": 0.0, "isotope": "25Mg", "quadrupole_coupling_size_MHz": 2.47, "highest_NQR_line_MHz": 0.74}, "Mg2": {"Vzz_1e21_V_per_m2": 0.37, "asymmetry": 0.0, "isotope": "25Mg", "quadrupole_coupling_size_MHz": 1.78, "highest_NQR_line_MHz": 0.533}, "Pt1": {"Vzz_1e21_V_per_m2": -15.1, "asymmetry": 0.0, "Vzz_axis": "along c (towards a neighbouring Pt)"}, "Pt2": {"Vzz_1e21_V_per_m2": -8.89, "asymmetry": 0.0, "Vzz_axis": "along c (towards a neighbouring Pt)"}, "Pt3": {"Vzz_1e21_V_per_m2": -12.8, "asymmetry": 0.0, "Vzz_axis": "along c (towards a neighbouring Pt)"}}}, "structure": {"cell": {"a": 3.327, "c": 15.138}, "sites": [["Y", "1a", 0, 0, 0], ["Mg", "2g", 0, 0, 0.2134], ["Mg", "2g", 0, 0, 0.4044], ["Pt", "1d", 0.5, 0.5, 0.5], ["Pt", "2h", 0.5, 0.5, 0.115], ["Pt", "2h", 0.5, 0.5, 0.3071]], "relaxed_in": "r²SCAN", "starting_structure": "a calculated one from the Alexandria database"}, "ground_state": {"method": "r²SCAN", "program": "dft", "energy_above_hull_meV_per_atom": 62, "magnetic_order": "none"}, "notes_on_the_results": {"notes": ["By Löwdin's projections in the DFT code, Pt1's d orbitals hold 9.43 electrons, and dxy + dx²−y² − (dxz + dyz)/2 − dz² is +0.08, with z along the axis of Vzz; Pt2's d orbitals hold 9.21 electrons, and dxy + dx²−y² − (dxz + dyz)/2 − dz² is +0.06, with z along the axis of Vzz; Pt3's d orbitals hold 9.43 electrons, and dxy + dx²−y² − (dxz + dyz)/2 − dz² is +0.09, with z along the axis of Vzz. These counts move charge from anions to cations, so they compare only between sites with like neighbours, and to about 0.03 electron. A positive imbalance makes Vzz more positive, but uneven p orbitals, which aren't counted, often outweigh it.", "The gradient at Pt1, Pt2 and Pt3 is what is left of large parts that cancel.", "At Y, Mg1 and Mg2, a coarser mesh of k-points may change the gradient by up to a quarter, or by 0.04 × 10²¹ V/m² where it is small.", "We haven't compared a gradient at Pt1, Pt2 and Pt3 with measurement, so the known error doesn't cover it."]}, "run_times": {"this_property": ["r²SCAN single point with electric field gradients (10 atoms, 2,352 k-points): 58 s on 4 vCPUs (Intel Xeon).", "r²SCAN single point with electric field gradients on a coarser k-mesh as a check (10 atoms, 1,176 k-points): 43 s on 4 vCPUs (Intel Xeon).", "r²SCAN single point (10 atoms, 512 k-points): 24 s on 4 vCPUs (AMD EPYC).", "Together these used 8.3 vCPU-minutes."]}}